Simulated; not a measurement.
{"formula": "Y2GeO5", "space_group": "C2/c", "property": "infrared spectrum", "method": {"name": "r²SCAN, from the harmonic vibrations at Γ and the Born charges", "program": "dft", "known_error": "In our tests of r²SCAN on 200 measured infrared and Raman lines of 41 crystals, half of the frequencies were within 1.6% and nine in ten within 7%, soft ones worst, but no intensity was compared with a measurement."}, "notes": ["By symmetry, the optical modes are 24Ag + 24Bg, seen in Raman spectra alone; and 23Au + 22Bu, seen in infrared spectra alone.", "The lines are at their harmonic, transverse frequencies. Stability away from Γ wasn't calculated. Only some are described one by one, mostly the strongest. Intensities are areas, averaged over directions and for a mole of the formula as it's written. A relative one has the largest as 100, and is null where symmetry forbids the line. Brackets give the direction of the field that is absorbed. Only the main shares of the kinetic energy are given. A line with no motion named may still stretch bonds.", "The remaining notes are on the crystal's structure and ground state.", "The gap in r²SCAN is typically 20 to 30% too narrow, by our tests."], "structure": {"cell": {"a": 14.876, "b": 6.838, "c": 10.467, "beta": 121.89}, "sites": [["Y", "8f", 0.0351, 0.2422, 0.4649], ["Y", "8f", 0.1376, 0.1278, 0.8371], ["Ge", "8f", 0.1848, 0.4056, 0.3084], ["O", "8f", 0.0168, 0.0973, 0.8972], ["O", "8f", 0.0842, 0.4953, 0.1341], ["O", "8f", 0.1167, 0.2029, 0.3232], ["O", "8f", 0.1965, 0.1542, 0.6757], ["O", "8f", 0.2043, 0.4258, 0.9458]], "relaxed_in": "r²SCAN", "starting_structure": "a measured one from the Crystallography Open Database"}, "values": {"infrared_active_lines": 45, "strongest_line_cm-1": 524, "its_intensity_km_per_mol": 677, "total_intensity_km_per_mol": 5937, "highest_polar_longitudinal_frequency_cm-1": 860, "lines": [{"frequency_cm-1": 62, "symmetry": "Bu (⊥ b)", "relative_intensity": 0, "raman_active": false, "kinetic_energy": "Y 57%, O 29%"}, {"frequency_cm-1": 195, "symmetry": "Bu (⊥ b)", "relative_intensity": 44, "raman_active": false, "kinetic_energy": "O 64%, Y 32%"}, {"frequency_cm-1": 334, "symmetry": "Au (∥ b)", "relative_intensity": 73, "raman_active": false, "kinetic_energy": "O 89%", "motion": "stretches Y–O"}, {"frequency_cm-1": 352, "symmetry": "Bu (⊥ b)", "relative_intensity": 71, "raman_active": false, "kinetic_energy": "O 86%", "motion": "stretches Y–O"}, {"frequency_cm-1": 398, "symmetry": "Bu (⊥ b)", "relative_intensity": 64, "raman_active": false, "kinetic_energy": "O 76%, Ge 21%", "motion": "bends GeO₄ groups"}, {"frequency_cm-1": 524, "symmetry": "Bu (⊥ b)", "relative_intensity": 100, "raman_active": false, "kinetic_energy": "O 94%", "motion": "stretches Y–O"}, {"frequency_cm-1": 731, "symmetry": "Bu (⊥ b)", "relative_intensity": 41, "raman_active": false, "kinetic_energy": "O 83%, Ge 17%", "motion": "stretches Ge–O antisymmetrically"}, {"frequency_cm-1": 747, "symmetry": "Au (∥ b)", "relative_intensity": 59, "raman_active": false, "kinetic_energy": "O 85%", "motion": "stretches Ge–O antisymmetrically"}, {"frequency_cm-1": 805, "symmetry": "Bu (⊥ b)", "relative_intensity": 42, "raman_active": false, "kinetic_energy": "O 94%", "motion": "stretches Ge–O"}, {"frequency_cm-1": 821, "symmetry": "Bg", "relative_intensity": null, "raman_active": true, "kinetic_energy": "O 85%", "motion": "stretches Ge–O antisymmetrically"}], "all_absorbing_lines_cm-1": [62, 98, 104, 112, 130, 141, 146, 150, 170, 185, 188, 195, 204, 208, 224, 234, 249, 271, 282, 282, 289, 290, 312, 326, 334, 352, 367, 377, 396, 398, 425, 442, 444, 479, 501, 524, 562, 709, 726, 731, 747, 778, 787, 805, 807], "their_relative_intensities": [1, 2, 1, 0, 5, 1, 0, 1, 13, 10, 6, 44, 19, 12, 5, 12, 1, 1, 11, 0, 40, 2, 1, 29, 73, 71, 37, 33, 0, 64, 6, 0, 11, 2, 15, 100, 25, 40, 6, 41, 59, 3, 33, 42, 0]}, "ground_state": {"method": "r²SCAN", "program": "dft", "energy_above_hull_meV_per_atom": 0, "magnetic_order": "none"}, "notes_on_the_results": {"notes": ["The Born charges, as means over directions and each element's atoms, are 3.75 for Y, 3.26 for Ge and −2.15 for O."]}, "run_times": {"this_property": ["r²SCAN DFPT Γ-point phonons, permittivity and Born charges with their ground state (32 atoms, 24 k-points, 96-point k-mesh for the field's response in a reduced basis): 4.4 min on one H100 GPU."]}}